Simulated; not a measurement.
{"formula": "YS", "space_group": "Fm-3m", "property": "relaxed structure and ground state", "method": {"name": "LAK", "program": "VASP 6.6.1", "in_general": "The crystal is relaxed with density functional theory in VASP, a plane-wave PAW code, using LAK, a meta-GGA functional, with spin. DFT starts from a learned potential's guess (PET-MAD or PET-OMat) where that lies near the starting structure, and from the starting structure too where the guess goes far. A few collinear magnetic orders are tried wherever a moment survives, and the relaxation keeps the starting symmetry unless such an order lowers it. All this is at 0 K, for perfectly ordered crystals, without zero-point energy, spin–orbit coupling, a Hubbard U or long-range dispersion forces. VASP gives the energies, forces and stresses, and our own optimiser moves the atoms and the cell, with the stress corrected for the finite cutoff."}, "values": {"volume_Å3_per_atom": 21.81, "density_g_per_cm3": 4.6, "formation_energy_eV_per_atom": -2.123, "band_gap_eV": 0.0, "magnetic_order": "none"}, "structure": {"cell": {"a": 5.588}, "sites": [["Y", "4a", 0, 0, 0], ["S", "4b", 0.5, 0.5, 0.5]], "relaxed_in": "LAK", "starting_structure": "a measured one from the Crystallography Open Database", "before_relaxation": {"space_group": "Fm-3m", "cell": {"a": 5.487}, "sites": [["Y", "4a", 0, 0, 0], ["S", "4b", 0.5, 0.5, 0.5]]}}, "measured": ["Measured at an unlisted temperature: a = 5.487 Å (High Temperature Science 2, 398, 1970; COD 1539528). The relaxed volume is 5.6% larger."], "notes_on_the_results": {"notes": ["Relaxed YS: space group Fm-3m, 2 atoms in the primitive cell, 21.81 Å³ per atom, 4.60 g/cm³", "Neighbours: Y has 6 S at 2.79 Å [YS₆ octahedron]. S has 6 Y at 2.79 Å. The shortest Y–Y distance is 3.95 Å.", "Formation energy: −2.123 eV per atom, from hcp Y (space group P6_3/mmc, ferromagnetic in LAK, unlike the real metal) and orthorhombic S₈ (space group Fddd).", "Magnetism: no moments. No lower state came from starting with parallel spins. The first, coarse run had moments, which died in the relaxation.", "Band gap (LAK): none, so it is a metal. The density of states at the Fermi level, averaged over about 0.1 eV, is 0.47 per eV per atom."]}, "run_times": {"this_calculation": ["VASP, LAK single point, 3 runs (2 atoms, light settings): from 30 s (1,024 k-points) to 68 s (1,024 k-points, spin-polarised) on 4 vCPUs (AMD EPYC), summing to 2.6 min.", "The learned potential PET-OMat, finite-difference Hessian to precondition DFT's relaxation, 3 runs (2 atoms): 8 to 9 s each on 4 vCPUs (AMD EPYC), summing to 25 s.", "VASP, LAK relaxation, 3 runs (2 atoms, 3 steps): from 2.4 min (14×14×14 k-mesh) to 4.8 min (10×10×10 k-mesh, spin-polarised) on 4 vCPUs, summing to 11 min.", "VASP, LAK single point with band energies (2 atoms, 1,024 k-points, bands at 96 k-points): 96 s on 4 vCPUs (AMD EPYC).", "Together these used 61 vCPU-minutes."]}}